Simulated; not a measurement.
{"formula": "LiGaS2", "space_group": "Pna2_1", "property": "the gap in a hybrid whose exact exchange follows the crystal's screening at every distance", "method": {"name": "a range-separated dielectric-dependent hybrid, starting from the crystal as relaxed in r²SCAN", "program": "dft", "run_in": "DD-RSH-CAM with spin–orbit coupling", "in_general": "DD-RSH-CAM (Chen et al., 2018, Phys. Rev. Materials 2, 073803) has full exact exchange at short range, and at long range a share 1/ε∞, by r²SCAN. Elements beyond Ni bring spin–orbit coupling, except beside some lanthanides. Zero-point motion is omitted. On 37 semiconductors without O or Cu, at measured cells, its mean error was 0.16 eV, and plain HSE06's 0.22. Many oxides' gaps are 0.5 to 1 eV too wide. The DFT code gives the permittivity, the screening and the levels. Our own scripts fit the range, and find the band edges, taking levels between the k-mesh's points from a like hybrid of shorter range."}, "notes": ["The DFT code calculated the crystal as relaxed in r²SCAN, with no atom moved, and made its orbitals self-consistent in the dielectric-dependent hybrid DD-RSH-CAM. Here its share of exact exchange falls from 100% at short range to 22.0% at long range, and the rest is PBE's. The share is half way down when two electrons are 0.39 Å apart."], "values": {"band_gap_by_DD-RSH-CAM_in_eV": 5.11, "excess_of_the_least_direct_gap_over_the_band_gap_by_DD-RSH-CAM_in_eV": 0, "electronic_permittivity_by_r²SCAN": 4.54, "inverse_range_of_the_screening_in_Å⁻¹": 1.22}, "structure": {"cell": {"a": 6.532, "b": 7.87, "c": 6.244}, "sites": [["Li", "4a", 0.0854, 0.1224, 0], ["Ga", "4a", 0.0734, 0.626, 0.0037], ["S", "4a", 0.0663, 0.6163, 0.3699], ["S", "4a", 0.0944, 0.1363, 0.3892]], "relaxed_in": "r²SCAN", "starting_structure": "a measured one from the Crystallography Open Database"}, "notes_on_the_results": {"notes": ["The share at long range is the inverse of the electronic permittivity, which by perturbation theory in r²SCAN is 4.54, the mean of the principal values 4.43, 4.60 and 4.60.", "The inverse range, μ = 1.22 Å⁻¹, is fitted to the screening, as calculated at 1318 wavevectors in the random-phase approximation on r²SCAN's bands.", "Band gap in DD-RSH-CAM, with spin–orbit coupling: 5.11 eV, direct, at Γ. Without the coupling the band gap is 5.13 eV."]}, "run_times": {"this_calculation": ["r²SCAN DFPT permittivity and Born charges with their ground state (16 atoms, 36 k-points, further k-points of its own for the field's response): 17 s on 16 vCPUs (AMD EPYC).", "RPA@r²SCAN dielectric matrix at one q-point with its ground state (16 atoms, 2 k-points, 1,339 empty bands, 150 eV screening cutoff): 59 s on 16 vCPUs (Intel Xeon).", "DD-RSH-CAM single point (16 atoms, 3×3×3 k-mesh): 35 s on 16 vCPUs (AMD EPYC).", "DD-RSH-CAM's screened stand-in single point with band energies (16 atoms, 3×3×3 k-mesh, bands at 7 k-points): 3.4 min on 16 vCPUs (AMD EPYC).", "r²SCAN+SOC single point with band energies (16 atoms, 24 k-points, with a search for the band edges over many further k-points): 16 s on 16 vCPUs (AMD EPYC).", "DD-RSH-CAM+SOC single point (16 atoms, 3×3×3 k-mesh): 7.6 min on 16 vCPUs (AMD EPYC).", "Together these used 3.5 vCPU-hours."]}}